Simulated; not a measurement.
{"material": "amorphous Al₈₃Ti₁₇ oxide", "family": "amorphous high-κ oxides", "design": {"base": "Al", "second": "Ti", "second_percent": 17, "third": null, "third_percent": 0, "fourth": null, "fourth_percent": 0, "nitrogen": 0}, "nominal_atomic_percent": {"Al": 32.11, "O": 61.32, "Ti": 6.58}, "method": "One cell of this glass, which learned potentials quenched from the melt and DFT then relaxed. One cell's values scatter about the glass's. Springs kept the hot anions from pairing. So fast a quench leaves more disorder than a real glass has, and the composition may really crystallise or unmix. VASP then calculated the cells in r²SCAN+rVV10 at one k-point, without spin. A cell counts as relaxed if no force is over 0.15 eV/Å. A learned potential proposes how the ions follow a strain or a field, and directions in which it slides are pinned. That can leave one cell's modulus a fifth too high. The moduli are Voigt's averages, an upper bound. Neighbours are counted within 1.32 times the cation's usual distance to its three nearest anions, and their means are over the cations. The mean bond length averages each kind of bond's median. The formation energy is from the elements' crystals and molecules, whose runs had their own cutoff and k-meshes, with no correction. The electrons' responses are plain r²SCAN's. The spectrum is of independent electrons on a finer mesh, with the empty bands raised by HSE06's shift. Tauc's line is fitted where α is 30,000 to 200,000 per cm, and no gap is given where it ends well below the cells' lowest transitions. The index is at 633 nm, from ε∞ in a finite field, with that spectrum's dispersion.", "check_against_measurements": {"summary": "Against measurements on dense films and bulk glasses of oxides and oxynitrides, this method's mean error, and its root-mean-square error in a change, were: density 1% low and 5% (45 cases); Young's modulus 18% low and 21% (29 cases); index 1% high and 3% (34 cases); dielectric constant κ 3% low and 37% (76 cases); Tauc gap 13% low and 23% (31 cases, and 1 with no value). Over amorphous materials of all sorts, they were 1% high and 2% for 50 bond lengths, and 1% high and 13% for 53 coordination numbers. No formation energy or thermal conductivity was compared.", "properties": {"density": {"bar": "met", "least_change_taken_as_resolved": "12%"}, "Young's modulus": {"bar": "missed, with an error in a change of 21% (23% among films), against a bar of 11% and 64% for predicting no change", "least_change_taken_as_resolved": "26%"}, "refractive index": {"bar": "missed, with an error in a change of 4.1% among films, against a bar of 3.5% and 19% for predicting no change", "least_change_taken_as_resolved": "7%"}, "dielectric constant κ": {"bar": "missed, with an error in a change of 37% (45% among films), against a bar of 15% and 90% for predicting no change", "least_change_taken_as_resolved": "57%"}, "Tauc gap": {"bar": "missed, with an error in a change of 23%, against a bar of 9% and 39% for predicting no change", "least_change_taken_as_resolved": "26%"}, "mean bond length": {"bar": "missed, with an error in a change of 2.7% among films, against a bar of 2% and 22% for predicting no change", "least_change_taken_as_resolved": "4%"}, "mean coordination number": {"bar": "missed, with an error in a change of 13% (15% among films), against a bar of 10% and 69% for predicting no change", "least_change_taken_as_resolved": "17%"}}}, "atoms_in_the_cell": {"Al": 32, "O": 60, "Ti": 6}, "density_g_per_cm3": 3.316, "youngs_modulus_gpa": 157.354, "mean_coordination": 4.711, "mean_bond_length_angstrom": 1.837, "formation_energy_ev_per_atom": -3.233, "static_dielectric_constant": 11.08, "refractive_index": 1.805, "tauc_gap_ev": 4.366, "bulk_modulus_gpa": 125.46, "shear_modulus_gpa": 60.944, "electronic_dielectric_constant": 3.175, "hse06_gap_between_levels_at_gamma_ev": 4.5, "failures": [], "structure_from_the_learned_potential": {"cubic_cell_side_angstrom": 10.189, "positions_angstrom": {"Al": [[4.096, 7.041, 0.187], [5.052, 9.578, 1.809], [6.204, 5.215, 10.075], [4.965, 2.253, 6.363], [9.31, 5.993, 6.608], [3.964, 4.437, 1.444], [9.859, 8.311, 3.794], [4.697, 1.558, 8.931], [7.282, 0.196, 4.178], [6.993, 7.526, 3.443], [1.305, 7.885, 6.247], [2.613, 9.741, 4.015], [6.25, 5.077, 7.079], [3.786, 9.793, 7.028], [3.598, 7.179, 7.362], [3.636, 4.5, 8.333], [0.558, 3.757, 7.162], [9.658, 2.117, 0.955], [7.144, 8.343, 9.826], [0.074, 1.099, 3.531], [7.446, 0.713, 7.563], [5.11, 1.816, 3.236], [2.672, 5.147, 4.962], [8.307, 3.646, 9.018], [1.94, 6.736, 2.496], [2.166, 2.046, 5.71], [1.117, 4.358, 9.925], [2.286, 2.293, 1.866], [2.603, 9.81, 10.093], [1.135, 7.324, 9.044], [9.927, 9.18, 1.039], [9.999, 5.172, 4.084]], "O": [[0.181, 9.741, 2.697], [8.665, 7.967, 0.471], [0.514, 6.017, 10.125], [7.675, 6.263, 2.519], [3.825, 2.949, 2.566], [0.203, 7.183, 7.491], [3.787, 9.025, 5.237], [9.976, 3.202, 9.806], [8.011, 2.689, 1.434], [8.621, 1.368, 4.1], [6.148, 7.449, 5.008], [3.935, 0.348, 2.937], [9.481, 6.8, 4.855], [9.613, 4.804, 2.303], [6.054, 3.709, 6.019], [1.082, 8.805, 10.035], [3.035, 3.554, 5.514], [2.304, 3.786, 0.855], [0.932, 8.908, 4.923], [3.552, 1.13, 6.176], [0.518, 2.334, 2.349], [3.535, 0.264, 8.747], [2.908, 6.892, 9.009], [8.03, 5.04, 0.223], [4.24, 2.938, 7.962], [0.824, 2.142, 6.746], [7.511, 6.415, 6.94], [9.065, 0.492, 0.66], [6.39, 3.171, 3.382], [2.742, 8.129, 3.189], [6.346, 9.634, 0.461], [0.451, 4.838, 5.775], [5.807, 4.706, 1.561], [2.389, 8.677, 7.378], [6.666, 4.326, 8.599], [6.372, 0.608, 2.578], [7.525, 9.1, 8.261], [0.255, 7.361, 2.279], [1.849, 4.388, 8.302], [5.482, 8.078, 2.692], [5.691, 0.982, 7.554], [3.291, 6.162, 1.526], [4.12, 5.819, 4.144], [2.529, 6.596, 6.025], [9.229, 4.515, 7.741], [4.978, 8.36, 7.363], [8.418, 4.269, 4.381], [7.722, 1.828, 9.092], [4.377, 4.937, 9.876], [5.919, 7.008, 9.933], [8.113, 8.844, 3.591], [2.102, 0.973, 0.8], [1.554, 5.423, 3.601], [7.343, 9.722, 5.921], [1.709, 1.136, 4.247], [5.879, 1.429, 4.899], [5.373, 1.86, 0.32], [3.843, 8.769, 0.665], [4.587, 5.665, 7.326], [8.102, 2.048, 6.573]], "Ti": [[7.516, 2.822, 5.086], [4.332, 7.558, 4.143], [6.708, 8.196, 6.691], [7.065, 1.214, 0.61], [7.444, 4.246, 2.438], [9.161, 6.17, 1.205]]}}, "structure_relaxed_by_dft": {"cubic_cell_side_angstrom": 10.186, "positions_angstrom": {"Al": [[4.092, 7.036, 0.183], [5.047, 9.571, 1.806], [6.2, 5.21, 10.072], [4.968, 2.247, 6.363], [9.304, 5.986, 6.604], [3.963, 4.431, 1.439], [9.859, 8.309, 3.789], [4.694, 1.559, 8.924], [7.282, 0.195, 4.175], [6.993, 7.523, 3.445], [1.296, 7.883, 6.246], [2.613, 9.734, 4.011], [6.247, 5.075, 7.069], [3.78, 9.786, 7.027], [3.6, 7.176, 7.359], [3.632, 4.499, 8.328], [0.561, 3.757, 7.158], [9.65, 2.123, 0.964], [7.134, 8.343, 9.828], [0.078, 1.093, 3.538], [7.45, 0.706, 7.559], [5.106, 1.814, 3.235], [2.679, 5.147, 4.959], [8.305, 3.649, 9.015], [1.943, 6.728, 2.492], [2.17, 2.043, 5.71], [1.114, 4.36, 9.922], [2.28, 2.299, 1.862], [2.598, 9.81, 10.088], [1.138, 7.322, 9.038], [9.925, 9.181, 1.033], [9.998, 5.171, 4.083]], "O": [[0.176, 9.738, 2.69], [8.654, 7.969, 0.486], [0.514, 6.02, 10.122], [7.668, 6.26, 2.518], [3.826, 2.944, 2.558], [0.201, 7.174, 7.491], [3.782, 9.025, 5.238], [9.968, 3.211, 9.82], [8.003, 2.693, 1.433], [8.623, 1.368, 4.098], [6.147, 7.448, 5.008], [3.941, 0.34, 2.936], [9.482, 6.802, 4.851], [9.605, 4.802, 2.304], [6.047, 3.705, 6.012], [1.08, 8.801, 10.033], [3.028, 3.554, 5.51], [2.301, 3.79, 0.855], [0.935, 8.907, 4.916], [3.555, 1.127, 6.174], [0.516, 2.334, 2.356], [3.538, 0.261, 8.745], [2.908, 6.882, 9.004], [8.021, 5.036, 0.228], [4.236, 2.938, 7.956], [0.827, 2.14, 6.747], [7.507, 6.405, 6.922], [9.054, 0.496, 0.667], [6.395, 3.17, 3.388], [2.742, 8.118, 3.192], [6.332, 9.638, 0.457], [0.444, 4.833, 5.77], [5.804, 4.689, 1.559], [2.384, 8.668, 7.379], [6.666, 4.33, 8.593], [6.373, 0.61, 2.576], [7.52, 9.094, 8.259], [0.258, 7.353, 2.276], [1.845, 4.391, 8.3], [5.485, 8.081, 2.697], [5.697, 0.985, 7.557], [3.294, 6.16, 1.526], [4.13, 5.812, 4.142], [2.527, 6.595, 6.018], [9.229, 4.514, 7.742], [4.979, 8.358, 7.361], [8.411, 4.28, 4.387], [7.725, 1.835, 9.091], [4.377, 4.935, 9.871], [5.916, 7.006, 9.933], [8.113, 8.843, 3.593], [2.105, 0.978, 0.8], [1.557, 5.42, 3.6], [7.34, 9.723, 5.92], [1.712, 1.128, 4.25], [5.881, 1.426, 4.898], [5.376, 1.866, 0.313], [3.836, 8.762, 0.663], [4.585, 5.661, 7.321], [8.096, 2.044, 6.568]], "Ti": [[7.512, 2.825, 5.081], [4.329, 7.557, 4.15], [6.709, 8.194, 6.683], [7.066, 1.217, 0.614], [7.444, 4.253, 2.439], [9.161, 6.173, 1.199]]}}, "run_times": ["melt and quench on the learned potential PET-MAD-S 1.6 (with VASP's single points, to correct its pressure), 6 runs (98 to 101 atoms): 3,497 to 9,302 s each on 4 vCPUs (AMD EPYC, Intel Xeon).", "r²SCAN+rVV10 relaxation in VASP, 6 runs (98 to 101 atoms): 217 to 903 s each on 16 vCPUs (AMD EPYC, Intel Xeon).", "r²SCAN response to a field in VASP, 4 runs (98 to 101 atoms): 558 to 979 s each on 16 vCPUs (AMD EPYC, Intel Xeon).", "r²SCAN+rVV10 force constants in VASP, 4 runs (98 to 101 atoms): 484 to 845 s each on 16 vCPUs (AMD EPYC, Intel Xeon).", "r²SCAN+rVV10 elastic constants in VASP, 6 runs (98 to 101 atoms): 668 to 1,339 s each on 16 vCPUs (AMD EPYC, Intel Xeon).", "HSE06 levels in VASP, 4 runs (98 to 101 atoms): 81 to 223 s each on 16 vCPUs (AMD EPYC, Intel Xeon).", "r²SCAN optical spectrum in VASP, 4 runs (98 to 101 atoms): 285 to 1,326 s each on 16 vCPUs (AMD EPYC, Intel Xeon)."]}